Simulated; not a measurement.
{"formula": "SrAu2P4", "space_group": "Fddd", "property": "Seebeck coefficient against doping and temperature", "of": {"carriers": "electrons"}, "method": {"name": "Boltzmann equation at a constant relaxation time, on r²SCAN's bands with spin–orbit coupling", "program": "The DFT code and BoltzTraP2 26.3.1", "known_error": "In our tests on 18 doped crystals with gaps under 1 eV in r²SCAN, it missed 76 measured coefficients by 24 μV/K in the median, and nine in ten by under 100. Our checks add no k-points between the lines that a note describes, so a value can occasionally be off by several times what they show, above all where many bands cross near an edge, as in a supercell."}, "notes": ["Each mass is that of one parabolic band with as many electrons and the same conductivity or Seebeck coefficient. Those are of the electrons alone, and count the undoped crystal's own among them.", "The values without an axis are for grains of all orientations side by side.", "While one sign of carrier conducts, the coefficient depends on how the relaxation time changes with energy, and not on its length. The second set of values has scattering in proportion to the density of states, which in doped crystals missed measurements by more, nearly always falling short, and sometimes had the wrong sign.", "Doping only moves the Fermi level in the static crystal's bands, which is crude at 10²¹ per cm³. Phonon drag and polarons are left out, and whether the crystal can be so doped or so heated isn't calculated."], "caution": "Some of these results are doubtful; see the notes after them.", "structure": {"origin_choice": 2, "cell": {"a": 6.182, "b": 9.184, "c": 21.999}, "sites": [["Sr", "8a", 0.125, 0.125, 0.125], ["Au", "16g", 0.125, 0.125, 0.2949], ["P", "32h", 0.0551, 0.014, 0.5476]], "relaxed_in": "r²SCAN", "starting_structure": "a calculated one, made by putting other elements into a structure from the Materials Project or the Crystallography Open Database and relaxing it with the learned potential PET-OMat"}, "values": {"net_doping_per_cm3": [1e+18, 1e+19, 1e+20, 1e+21], "seebeck_coefficient_microvolt_per_K": {"300 K": [-264, -262, -133, -43], "600 K": [59, -71, -218, -84], "900 K": [60, 33, -160, -114]}, "seebeck_coefficient_with_scattering_by_density_of_states_microvolt_per_K": {"300 K": [-298, -187, -35, -19], "600 K": [67, -29, -106, -40], "900 K": [127, 110, -35, -60]}, "seebeck_coefficient_by_axis_microvolt_per_K": {"a": {"300 K": [-235, -259, -121, -47], "600 K": [106, -20, -206, -92], "900 K": [99, 75, -130, -123]}, "b": {"300 K": [-240, -269, -156, -44], "600 K": [59, -77, -239, -82], "900 K": [49, 22, -173, -110]}, "c": {"300 K": [-433, -256, -125, -23], "600 K": [-379, -345, -206, -55], "900 K": [-332, -322, -247, -88]}}, "conductivity_over_relaxation_time_1e18_per_ohm_m_s": {"300 K": [0.096, 0.69, 6.0, 44], "600 K": [1.4, 1.4, 5.4, 40], "900 K": [5.0, 4.8, 6.2, 36]}, "conductivity_over_relaxation_time_by_axis_1e18_per_ohm_m_s": {"a": {"300 K": [0.16, 1.1, 9.3, 56], "600 K": [2.4, 2.4, 7.8, 54], "900 K": [8.4, 8.1, 9.2, 52]}, "b": {"300 K": [0.093, 0.64, 6.0, 60], "600 K": [1.6, 1.6, 6.1, 53], "900 K": [5.7, 5.6, 7.3, 47]}, "c": {"300 K": [0.04, 0.34, 2.8, 15], "600 K": [0.26, 0.4, 2.3, 13], "900 K": [0.71, 0.8, 1.9, 11]}}, "undoped_seebeck_coefficient_microvolt_per_K": {"300 K": 112, "600 K": 74, "900 K": 62}, "undoped_seebeck_coefficient_with_scattering_by_density_of_states_microvolt_per_K": {"300 K": -106, "600 K": 79, "900 K": 128}, "undoped_seebeck_coefficient_by_axis_microvolt_per_K": {"a": {"300 K": 160, "600 K": 120, "900 K": 102}, "b": {"300 K": 159, "600 K": 74, "900 K": 52}, "c": {"300 K": -514, "600 K": -383, "900 K": -333}}, "undoped_conductivity_over_relaxation_time_1e18_per_ohm_m_s": {"300 K": 0.072, "600 K": 1.4, "900 K": 5.0}, "undoped_conductivity_over_relaxation_time_by_axis_1e18_per_ohm_m_s": {"a": {"300 K": 0.12, "600 K": 2.5, "900 K": 8.5}, "b": {"300 K": 0.074, "600 K": 1.6, "900 K": 5.7}, "c": {"300 K": 0.015, "600 K": 0.25, "900 K": 0.7}}, "undoped_carriers_of_each_sign_per_cm3": {"300 K": 4.4e+17, "600 K": 1e+19, "900 K": 3.8e+19}, "fermi_level_above_the_conduction_band_bottom_eV": {"300 K": [-0.06, 0.0, 0.09, 0.26], "600 K": [-0.09, -0.06, 0.04, 0.24], "900 K": [-0.1, -0.09, -0.01, 0.22]}, "conductivity_mass_in_electron_masses": {"300 K": [0.41, 0.41, 0.47, 0.64], "600 K": [0.5, 0.5, 0.53, 0.71], "900 K": [0.61, 0.61, 0.62, 0.77]}, "seebeck_mass_in_electron_masses": {"300 K": [0.74, 0.76, 1.1, 1.4], "600 K": [1.2, 1.2, 1.3, 1.5], "900 K": [1.4, 1.4, 1.4, 1.4]}, "highest_power_factor_over_relaxation_time_1e10_W_per_m_K2_s": {"300 K": 16, "600 K": 37, "900 K": 52}, "doping_at_that_power_factor_per_cm3": {"300 K": 4e+20, "600 K": 4e+20, "900 K": 6e+20}, "seebeck_coefficient_at_that_power_factor_microvolt_per_K": {"300 K": -94, "600 K": -141, "900 K": -146}, "with_a_coefficient_of_at_least_100_microvolt_per_K": {"highest_power_factor_over_relaxation_time_1e10_W_per_m_K2_s": {"300 K": 16}, "doping_at_that_power_factor_per_cm3": {"300 K": 3e+20}, "seebeck_coefficient_at_that_power_factor_microvolt_per_K": {"300 K": -101}}, "gap_of_these_bands_eV": 0.21}, "ground_state": {"method": "r²SCAN", "program": "dft", "energy_above_hull_meV_per_atom": 22, "magnetic_order": "none"}, "notes_on_the_results": {"notes": ["The undoped crystal's own electrons and holes change the coefficient by 10 μV/K or more up to 10¹⁸ per cm³ at 300 K, up to 10²⁰ at 600 K and up to 10²⁰ at 900 K, and the second set's often at heavier doping and lower temperature too. Those values, of which some even have their sign reversed, hang on the gap, and on giving electrons and holes the same relaxation time. r²SCAN usually makes a gap too narrow. HSE06 gives these bands a gap of 0.45 eV.", "The bands have a gap of 0.21 eV, against a gap of 0.16 eV without spin–orbit coupling.", "Within 0.3 eV of their bottom, the conduction bands have minima at a point near k = (0.71, 0.01, 0.01) (2 valleys), at a point near k = (0.01, 0.68, 0.01) (2 valleys, 0.11 eV higher) and at a point near k = (0, 0.31, 0) (2 valleys, 0.13 eV higher). Here k is in the reciprocal axes of the conventional cell. Valleys with a barrier of under 15 meV between them count as one. Where two bands cross, the interpolation can make the crossing look like a valley.", "The sums count the calculated bands' states within 1.2 eV of the band edges, with BoltzTraP2's limit on the Fermi function's argument (fd._FD_XMAX) set to 60. For the second set, our script finds the mean squared velocity at each energy in bins of 0.005 meV, on up to eight randomly shifted k-meshes.", "BoltzTraP2 interpolated the bands from 854 k-points that symmetry leaves distinct, and misses further points near the edges by about 1 meV. The crystal's lattice planes lie up to 11.0 Å apart, so each k-point near a band edge was put on a line of 12 across the zone, at right angles to those planes. As a check, the sums were repeated with lines of half as many, and with a Fourier series that is smoother from one line to the next, and on a coarser mesh of the interpolated bands, each time with other random shifts. That changes the given tables of Seebeck coefficients and conductivities by 2% or less, with a coefficient's size taken as at least 86 μV/K and at most 500.", "The undoped values hang on the gap, and the coefficient above all on the assumption that electrons and holes have the same relaxation time. At 300 K the two sets disagree even in its sign, so the bands alone don't settle it.", "The highest power factor is sought among the dopings of 10¹⁷ to 10²¹ per cm³ that give the coefficient the carriers' own sign, and leave the Fermi level within 0.5 eV of the gap. At 300 K its coefficient is under 100 μV/K in size, so the carriers' own conduction of heat would leave a poor thermoelectric.", "The remaining notes are on the crystal's structure and ground state.", "In r²SCAN, a gap as narrow as this crystal's is often half the real one, or less."]}, "run_times": {"this_property": ["r²SCAN+SOC single point with band energies, 4 runs (14 atoms, 64 k-points): from 24 s (bands at 30 k-points) to 72 s (bands at 159 k-points) on 16 vCPUs, summing to 3.2 min.", "r²SCAN+SOC single point with band energies, 2 runs (14 atoms, 64 k-points, bands at 172 k-points): 2.2 to 3.1 min each on 16 vCPUs (Intel Xeon).", "BoltzTraP2, band interpolation and Boltzmann transport, 4 runs (14 atoms, 7 bands): from 18 s to 29 s (both of those: 854 irreducible k-points) on 4 vCPUs, summing to 92 s.", "BoltzTraP2, band interpolation and search for valleys (14 atoms, 7 bands, 516 irreducible k-points): 10 s on 4 vCPUs (Intel Xeon).", "Together these used 2.4 vCPU-hours."]}}